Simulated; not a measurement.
{"formula": "BiRuO4", "space_group": "Pc", "property": "electronic permittivity and Born charges", "method": {"name": "HSE06 perturbation theory, with the ions held, on the structure from r²SCAN, in its magnetic order", "program": "dft", "known_error": "In our tests of HSE06 on 15 magnetic insulators, beside four in which it gave no value or didn't finish, the electronic permittivity was typically 6% from the measured one, and no crystal's mean error was much over 10%, except in two compounds of Eu, whose values were 20 and 51% too high, but no tested crystal had a moment on a 4d or 5d metal."}, "notes": ["The indices and the reflectance, at normal incidence, hold well below the gap and above the vibrations, and the polarisability is by Clausius and Mossotti's relation. A single permittivity is a mean over directions, and the single index and the reflectance follow from the mean electronic permittivity. The principal indices are listed lowest first, and the birefringence is their spread.", "Tensors have x along a and y in the plane of a and b, and a Born tensor is that of the atom at its site's listed position, with a row for each direction of the field. An element's sites are numbered in the structure's order.", "The structure's stability wasn't tested in HSE06.", "The values leave out spin–orbit coupling.", "The remaining notes are on the crystal's structure and ground state.", "The magnetic orders were compared without spin–orbit coupling, which is strong on Ru, and can change which is lowest.", "r²SCAN can choose the wrong magnetic order, or give one to a crystal that really has none."], "caution": "Some of these results are doubtful; see the notes after them.", "structure": {"cell": {"a": 5.62, "b": 5.041, "c": 5.48, "beta": 102.64}, "sites": [["Bi", "2a", 0, 0.2203, 0], ["Ru", "2a", 0.4459, 0.2597, 0.5354], ["O", "2a", 0.1081, 0.3727, 0.4154], ["O", "2a", 0.3057, 0.0336, 0.7803], ["O", "2a", 0.5471, 0.4771, 0.2892], ["O", "2a", 0.7439, 0.083, 0.6356]], "relaxed_in": "r²SCAN", "starting_structure": "a calculated one from the Alexandria database"}, "values": {"electronic_permittivity": 11.6, "refractive_index": 3.41, "principal_refractive_indices": [3.157, 3.199, 3.827], "birefringence": 0.67, "reflectance_below_the_gap": 0.298, "electronic_polarisability_Å3_per_formula_unit": 14.1, "electronic_permittivity_tensor": [[11.9, 0, 2.3], [0, 10.2, 0], [2.3, 0, 12.7]], "born_charges_e": [{"site": "Bi", "mean": 5.57, "tensor": [[5.63, 2.54, 1.15], [1.04, 5.37, -0.94], [0.57, 0.58, 5.71]]}, {"site": "Ru", "mean": 7.81, "tensor": [[7.24, -0.56, -0.13], [0.37, 7.41, -1.08], [1.13, -0.49, 8.79]]}, {"site": "O1", "mean": -3.43, "tensor": [[-3.85, 1.87, -1.27], [1.43, -3.26, -0.21], [-1.33, -0.29, -3.17]]}, {"site": "O2", "mean": -3.23, "tensor": [[-2.52, -0.53, 0.34], [-0.74, -3.5, 1.55], [0.3, 0.91, -3.69]]}, {"site": "O3", "mean": -3.26, "tensor": [[-1.43, -1.23, 1.23], [-0.58, -3.32, 2.27], [0.81, 3.85, -5.03]]}, {"site": "O4", "mean": -3.45, "tensor": [[-5.06, 2.0, -1.32], [2.71, -2.69, 0.11], [-1.48, -0.24, -2.61]]}]}, "ground_state": {"method": "r²SCAN", "program": "dft", "energy_above_hull_meV_per_atom": 67, "magnetic_order": "antiferromagnetic"}, "notes_on_the_results": {"notes": ["Those differ slightly, which adds to the error of any difference between the runs, and can by itself fail a check.", "The field's first k-mesh was too coarse, so HSE06's response is from a finer one.", "Where the gap without exact exchange is narrow or closed, as it is here, HSE06's electronic permittivity can be far off. In our test on PbS, as HSE06 relaxed it, it was 24% too low.", "The remaining notes are on the crystal's structure and ground state.", "The crystal's relaxation began in space group P2_1/c with 12 atoms in the primitive cell, and didn't keep that symmetry.", "The crystal lies 67 meV per atom above another structure of this formula, one from Alexandria in space group P2_1/c.", "The pattern of the opposed spins is in doubt, since the order that was lowest in rougher runs seems to lack a change of structure by which the ground state gained.", "Without a U, the gap in r²SCAN of a compound with moments on an open d shell can be several times too narrow."]}, "run_times": {"this_property": ["HSE06 single point (24 atoms, 30 k-points, spin-polarised): 1.7 min on 16 vCPUs (Intel Xeon).", "HSE06 DFPT permittivity and Born charges with their ground state (24 atoms, 30 k-points, spin-polarised): 44 min on 32 vCPUs (AMD EPYC).", "PBEsol+U single point (24 atoms, 30 k-points, spin-polarised): 16 s on 4 vCPUs (Intel Xeon).", "PBEsol+U single point (24 atoms, 144 k-points, spin-polarised): 21 s on 16 vCPUs (Intel Xeon).", "PBEsol+U single point with band energies, 3 runs (24 atoms, 144 k-points, spin-polarised): from 31 s (bands at 17 k-points) to 83 s (bands at 152 k-points) on 16 vCPUs (Intel Xeon), summing to 2.5 min.", "HSE06 DFPT permittivity and Born charges with their ground state (24 atoms, 135 k-points, further k-points of its own for the field's response, spin-polarised): 40 min on 32 vCPUs (AMD EPYC).", "Together these used 46 vCPU-hours."]}}